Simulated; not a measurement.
{"formula": "BaSrGa4O8", "space_group": "Imm2", "property": "large polarons", "method": {"name": "r²SCAN, by Fröhlich's model and Feynman's solution of it, from the band masses, the Born charges and the vibrations at Γ", "program": "dft", "known_error": "In our tests on six simple semiconductors and halides, the electrons' coupling lay within 20% of the value that follows from measurements in five (listed by Devreese, arXiv:cond-mat/0004497) and was half of it in CuCl (whose measured phonon we took from memory), and holes, edges of d or f bands and compounds of Pb, Bi or Po weren't tested."}, "notes": ["Masses are in electron masses, at the polar phonons' energy from each band edge, and α is the Fröhlich coupling. The model leaves out short-range forces, which can trap a carrier whatever its α.", "Here k is in the reciprocal vectors of the cell that is given.", "The remaining notes are on the crystal's structure and ground state.", "The gap in r²SCAN is typically 20 to 30% too narrow, by our tests."], "caution": "Some of these results are doubtful; see the notes after them.", "values": {"electron_frohlich_coupling": 2.45, "electron_polaron_binding_meV": 115, "electron_polaron_mass_m_e": 0.6, "hole_frohlich_coupling": null, "hole_polaron_binding_meV": null, "hole_polaron_mass_m_e": null, "mean_longitudinal_polar_phonon_meV": 45}, "structure": {"cell": {"a": 8.446, "b": 9.281, "c": 5.239}, "sites": [["Ba", "2a", 0, 0, 0], ["Sr", "2b", 0, 0.5, 0.4354], ["Ga", "8e", 0.2068, 0.3324, 0.9613], ["O", "4c", 0.2026, 0, 0.5822], ["O", "4d", 0, 0.3223, 0.0701], ["O", "8e", 0.2131, 0.3319, 0.6098]], "relaxed_in": "r²SCAN", "starting_structure": "a calculated one, made by putting other elements into a structure from the Materials Project or the Crystallography Open Database and relaxing it with the learned potential PET-OMat"}, "ground_state": {"method": "r²SCAN", "program": "dft", "energy_above_hull_meV_per_atom": 0, "magnetic_order": "none"}, "notes_on_the_results": {"notes": ["ε∞ is 3.26 and ε₀ is 11.2, and 1/ε∞ − 1/ε₀, as a mean over directions, is 0.218. The longitudinal polar modes that screen most lie between 16 and 92 meV. One mean stands for them only roughly.", "Electrons, at Γ: the conductivity mass is 0.37, and α uses ⟨√m⟩² = 0.37. Summed over the polar modes, α is 2.45, and with a mean phonon of 45 meV the length √(ħ/2mω) is 15.1 Å. The polaron is bound by 115 meV, and its mass is 0.60.", "Holes, at Γ: the conductivity mass is 2.7, and α uses ⟨√m⟩² = 3.4. Summed over the polar modes, α is 7.37, and with a mean phonon of 45 meV the length √(ħ/2mω) is 5.0 Å. The polaron is bound by 393 meV, and its mass is 760. With the band's anisotropy, the coupling is taken to add to the polaron's mass as α = 12.03 would in a round band. By direction and band, the masses run from about 0.69 to 9.5 or more, so one mass stands for them only roughly. The polaron's binding and mass are unsure, since so strongly coupled a carrier may well trap itself and hop, which a large polaron's model doesn't describe. None of these numbers for the holes counts as a value, since in r²SCAN another valley at a point near k = (0.29, 0.5, 0.5), or a flat stretch of the band, lies within 0.05 eV of their edge, and the model leaves that out."]}, "run_times": {"this_property": ["r²SCAN DFPT Γ-point phonons, permittivity and Born charges with their ground state (14 atoms, 45 k-points, further k-points of its own for the field's response): 36 s on 16 vCPUs (AMD EPYC).", "r²SCAN single point with band energies, 4 runs (14 atoms, 45 k-points): from 11 s (bands at 13 k-points) to 24 s (bands at 56 k-points) on 4 vCPUs (AMD EPYC), summing to 61 s.", "Together these used 14 vCPU-minutes."]}}